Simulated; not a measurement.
{"material": "amorphous Al₂Ba₂O₅ on GaN", "family": "amorphous insulators on GaN and silicon carbide", "design": {"channel": "GaN", "host": "Al", "guest": "Ba", "share": 0.5, "nitrogen": 0}, "what": "one periodic stack of amorphous Al₂Ba₂O₅ and GaN(0001), with two interfaces", "formula": "Al24Ba24Ga120H18N120O69", "method": "Quenched from the melt with the learned potential PET-MAD, and partly relaxed in r²SCAN with the channel's inner planes held. The barriers use this stack's line-up, HSE06 edges for the channel, and dielectric-dependent PBE0 edges for the vibrating glass. The channel is two mirrored halves, whose backs are capped with hydrogen and face each other across a gap.", "check_against_measurements": {"summary": "Barriers for holes were compared with 18 photoemission values from three groups, mostly of simple oxides on GaN. A change of insulator within one group's values was 0.63 eV off, against 1.03 eV for predicting no change, but among the metal oxides alone it was hardly better than predicting no change. Barriers for electrons failed the same check (1.6 eV off, no better than no change), and oxynitrides, the interface's own dipole and the other properties are unchecked.", "properties": {"barrier for holes": {"bar": "missed, with an error in a change of 0.63 eV, where 0.5 was allowed and predicting no change gives 1.03", "least_change_taken_as_resolved": "0.65 eV"}}, "failed": {"barrier for electrons": "an error in a change of 1.63 eV, against a bar of 0.50 and 1.60 for predicting no change"}}, "known_limit": "Against 12 measured cases on GaN and SiC, ten of this method's conduction edges were within about 0.8 eV, as often high as low. MgO's was about 3 eV too low, and that of an oxide of Al and Ti 1.5 eV too high. So a change in the barrier for electrons between insulators was no better than predicting none.", "caveats": ["By our own rule, a cell is partly crystallised if its cations' strongest Bragg peak is over half a perfect crystal's. Glassy ones have 0.15 to 0.4 of it, and some lie between.", "The hybrid's gaps of these glasses can miss those of real films by about 2 eV either way. Silica's is 9.9 eV against a measured 8.9 (Afanas'ev and Stesmans, 2000), and MgO's barriers on GaN are 2.3 eV for holes and 0.1 for electrons, against a measured 1.2 and 2.8 (Supardan and colleagues, 2019)."], "against_photoemission": "This very pair wasn't compared. In the check's Al₂O₃ on GaN, the insulator's conduction edge over the channel's valence edge is 0.13 eV above the median of 3 series of measurements (whose values span 0.8 eV), and the barrier for holes is within 0.1 eV of the median of 2 series of measurements (whose values span 0.8 eV). In the check's Al₀.₆₄Ti₀.₃₆O₁.₆₈ on GaN, the insulator's conduction edge over the channel's valence edge is 1.55 eV above one group's measured value, and the barrier for holes is 0.66 eV above one group's measured value. This design may miss by another amount.", "quench_ps": 13.8, "partly_crystallised": false, "strongest_bragg_peak_of_the_cations": 0.184, "barriers_ev": {"electrons": 1.4, "holes": 1.001}, "r2scan_gap_at_one_k_point_ev": 2.429, "largest_force_left_ev_angstrom": 0.045, "structure_from_learned_potential": {"lattice_angstrom": [[9.567, 5.524, 0.0], [-9.567, 5.524, 0.0], [0.0, 0.0, 49.109]], "sites_fractional": [["Ga", 0.0009, 0.5049, 0.5749], ["Ga", 0.1736, 0.8329, 0.5745], ["Ga", 0.9991, 0.9963, 0.5707], ["Ga", 0.1619, 0.3285, 0.5742], ["Ga", 0.3307, 0.6653, 0.5699], ["Ga", 0.3338, 0.1697, 0.5699], ["Ga", 0.4939, 0.5001, 0.5693], ["Ga", 0.6703, 0.8352, 0.5738], ["Ga", 0.5007, 0.9979, 0.5604], ["Ga", 0.6622, 0.3322, 0.5711], ["Ga", 0.822, 0.6556, 0.5723], ["Ga", 0.8287, 0.1678, 0.5738], ["N", 0.1663, 0.6678, 0.5584], ["N", 0.3328, 0.0002, 0.5576], ["N", 0.1642, 0.1647, 0.5577], ["N", 0.3253, 0.4948, 0.558], ["N", 0.5034, 0.8317, 0.5573], ["N", 0.4985, 0.3357, 0.5572], ["N", 0.664, 0.668, 0.558], ["N", 0.8324, 0.0011, 0.5595], ["N", 0.6654, 0.1689, 0.5571], ["N", 0.8313, 0.4957, 0.5587], ["N", 0.9979, 0.8246, 0.5604], ["N", 0.9977, 0.3345, 0.5605], ["Ga", 0.1654, 0.6665, 0.5191], ["Ga", 0.3296, 0.9995, 0.5174], ["Ga", 0.1658, 0.1673, 0.5185], ["Ga", 0.3312, 0.4979, 0.5185], ["Ga", 0.5009, 0.8298, 0.5172], ["Ga", 0.5002, 0.3338, 0.518], ["Ga", 0.6672, 0.6673, 0.5186], ["Ga", 0.8329, 0.0003, 0.5194], ["Ga", 0.6703, 0.1704, 0.5172], ["Ga", 0.8343, 0.5001, 0.5191], ["Ga", 0.9996, 0.8314, 0.5197], ["Ga", 0.0005, 0.3344, 0.5202], ["N", 0.0, 0.5, 0.5054], ["N", 0.1667, 0.8333, 0.5054], ["N", 0.0, 0.0, 0.5054], ["N", 0.1667, 0.3333, 0.5054], ["N", 0.3333, 0.6667, 0.5054], ["N", 0.3333, 0.1667, 0.5054], ["N", 0.5, 0.5, 0.5054], ["N", 0.6667, 0.8333, 0.5054], ["N", 0.5, 0.0, 0.5054], ["N", 0.6667, 0.3333, 0.5054], ["N", 0.8333, 0.6667, 0.5054], ["N", 0.8333, 0.1667, 0.5054], ["Ga", 0.0, 0.5, 0.4656], ["Ga", 0.1667, 0.8333, 0.4656], ["Ga", 0.0, 0.0, 0.4656], ["Ga", 0.1667, 0.3333, 0.4656], ["Ga", 0.3333, 0.6667, 0.4656], ["Ga", 0.3333, 0.1667, 0.4656], ["Ga", 0.5, 0.5, 0.4656], ["Ga", 0.6667, 0.8333, 0.4656], ["Ga", 0.5, 0.0, 0.4656], ["Ga", 0.6667, 0.3333, 0.4656], ["Ga", 0.8333, 0.6667, 0.4656], ["Ga", 0.8333, 0.1667, 0.4656], ["N", 0.1667, 0.6667, 0.4525], ["N", 0.3333, 1.0, 0.4525], ["N", 0.1667, 0.1667, 0.4525], ["N", 0.3333, 0.5, 0.4525], ["N", 0.5, 0.8333, 0.4525], ["N", 0.5, 0.3333, 0.4525], ["N", 0.6667, 0.6667, 0.4525], ["N", 0.8333, 1.0, 0.4525], ["N", 0.6667, 0.1667, 0.4525], ["N", 0.8333, 0.5, 0.4525], ["N", 0.0, 0.8333, 0.4525], ["N", 1.0, 0.3333, 0.4525], ["Ga", 0.1667, 0.6667, 0.4127], ["Ga", 0.3333, 1.0, 0.4127], ["Ga", 0.1667, 0.1667, 0.4127], ["Ga", 0.3333, 0.5, 0.4127], ["Ga", 0.5, 0.8333, 0.4127], ["Ga", 0.5, 0.3333, 0.4127], ["Ga", 0.6667, 0.6667, 0.4127], ["Ga", 0.8333, 1.0, 0.4127], ["Ga", 0.6667, 0.1667, 0.4127], ["Ga", 0.8333, 0.5, 0.4127], ["Ga", 0.0, 0.8333, 0.4127], ["Ga", 1.0, 0.3333, 0.4127], ["N", 0.0, 0.5, 0.3996], ["N", 0.1667, 0.8333, 0.3996], ["N", 0.0, 0.0, 0.3996], ["N", 0.1667, 0.3333, 0.3996], ["N", 0.3333, 0.6667, 0.3996], ["N", 0.3333, 0.1667, 0.3996], ["N", 0.5, 0.5, 0.3996], ["N", 0.6667, 0.8333, 0.3996], ["N", 0.5, 0.0, 0.3996], ["N", 0.6667, 0.3333, 0.3996], ["N", 0.8333, 0.6667, 0.3996], ["N", 0.8333, 0.1667, 0.3996], ["Ga", 0.0, 0.5, 0.3598], ["Ga", 0.1667, 0.8333, 0.3598], ["Ga", 0.0, 0.0, 0.3598], ["Ga", 0.1667, 0.3333, 0.3598], ["Ga", 0.3333, 0.6667, 0.3598], ["Ga", 0.3333, 0.1667, 0.3598], ["Ga", 0.5, 0.5, 0.3598], ["Ga", 0.6667, 0.8333, 0.3598], ["Ga", 0.5, 0.0, 0.3598], ["Ga", 0.6667, 0.3333, 0.3598], ["Ga", 0.8333, 0.6667, 0.3598], ["Ga", 0.8333, 0.1667, 0.3598], ["N", 0.1667, 0.6667, 0.3468], ["N", 0.3333, 1.0, 0.3468], ["N", 0.1667, 0.1667, 0.3468], ["N", 0.3333, 0.5, 0.3468], ["N", 0.5, 0.8333, 0.3468], ["N", 0.5, 0.3333, 0.3468], ["N", 0.6667, 0.6667, 0.3468], ["N", 0.8333, 1.0, 0.3468], ["N", 0.6667, 0.1667, 0.3468], ["N", 0.8333, 0.5, 0.3468], ["N", 0.0, 0.8333, 0.3468], ["N", 1.0, 0.3333, 0.3468], ["H", 0.3333, 1.0, 0.326], ["H", 0.1667, 0.1667, 0.326], ["H", 0.3333, 0.5, 0.326], ["H", 0.5, 0.8333, 0.326], ["H", 0.6667, 0.6667, 0.326], ["H", 0.6667, 0.1667, 0.326], ["H", 0.8333, 0.5, 0.326], ["H", 0.0, 0.8333, 0.326], ["H", 1.0, 0.3333, 0.326], ["Ga", 0.0027, 0.5053, 0.002], ["Ga", 0.1674, 0.8404, 0.9999], ["Ga", 0.997, 0.0003, 0.0005], ["Ga", 0.1677, 0.336, 0.0018], ["Ga", 0.3348, 0.6707, 0.9998], ["Ga", 0.3301, 0.1698, 0.0015], ["Ga", 0.5019, 0.5062, 0.0033], ["Ga", 0.6691, 0.8354, 0.999], ["Ga", 0.5053, 0.9975, 0.9981], ["Ga", 0.658, 0.328, 0.0002], ["Ga", 0.8357, 0.6656, 0.0001], ["Ga", 0.835, 0.1754, 0.9966], ["N", 0.168, 0.6732, 0.0137], ["N", 0.3376, 0.0052, 0.0118], ["N", 0.1646, 0.1682, 0.014], ["N", 0.3329, 0.503, 0.0133], ["N", 0.5022, 0.8319, 0.0133], ["N", 0.4963, 0.3353, 0.0142], ["N", 0.6714, 0.6699, 0.014], ["N", 0.8323, 0.0069, 0.0116], ["N", 0.6678, 0.1673, 0.0123], ["N", 0.8299, 0.4956, 0.0125], ["N", 0.9988, 0.834, 0.0132], ["N", 0.0015, 0.3372, 0.0133], ["Ga", 0.1674, 0.6679, 0.053], ["Ga", 0.3346, 0.0005, 0.0523], ["Ga", 0.1664, 0.1666, 0.0534], ["Ga", 0.333, 0.5008, 0.0533], ["Ga", 0.5007, 0.8333, 0.0526], ["Ga", 0.4998, 0.3332, 0.0536], ["Ga", 0.6681, 0.6682, 0.0532], ["Ga", 0.8327, 0.0014, 0.0519], ["Ga", 0.6673, 0.1662, 0.0521], ["Ga", 0.8325, 0.4993, 0.0527], ["Ga", 1.0, 0.8333, 0.0529], ["Ga", 0.9992, 0.3328, 0.0529], ["N", 0.0, 0.5, 0.0659], ["N", 0.1667, 0.8333, 0.0659], ["N", 0.0, 0.0, 0.0659], ["N", 0.1667, 0.3333, 0.0659], ["N", 0.3333, 0.6667, 0.0659], ["N", 0.3333, 0.1667, 0.0659], ["N", 0.5, 0.5, 0.0659], ["N", 0.6667, 0.8333, 0.0659], ["N", 0.5, 0.0, 0.0659], ["N", 0.6667, 0.3333, 0.0659], ["N", 0.8333, 0.6667, 0.0659], ["N", 0.8333, 0.1667, 0.0659], ["Ga", 0.0, 0.5, 0.1058], ["Ga", 0.1667, 0.8333, 0.1058], ["Ga", 0.0, 0.0, 0.1058], ["Ga", 0.1667, 0.3333, 0.1058], ["Ga", 0.3333, 0.6667, 0.1058], ["Ga", 0.3333, 0.1667, 0.1058], ["Ga", 0.5, 0.5, 0.1058], ["Ga", 0.6667, 0.8333, 0.1058], ["Ga", 0.5, 0.0, 0.1058], ["Ga", 0.6667, 0.3333, 0.1058], ["Ga", 0.8333, 0.6667, 0.1058], ["Ga", 0.8333, 0.1667, 0.1058], ["N", 0.1667, 0.6667, 0.1188], ["N", 0.3333, 1.0, 0.1188], ["N", 0.1667, 0.1667, 0.1188], ["N", 0.3333, 0.5, 0.1188], ["N", 0.5, 0.8333, 0.1188], ["N", 0.5, 0.3333, 0.1188], ["N", 0.6667, 0.6667, 0.1188], ["N", 0.8333, 1.0, 0.1188], ["N", 0.6667, 0.1667, 0.1188], ["N", 0.8333, 0.5, 0.1188], ["N", 0.0, 0.8333, 0.1188], ["N", 1.0, 0.3333, 0.1188], ["Ga", 0.1667, 0.6667, 0.1587], ["Ga", 0.3333, 1.0, 0.1587], ["Ga", 0.1667, 0.1667, 0.1587], ["Ga", 0.3333, 0.5, 0.1587], ["Ga", 0.5, 0.8333, 0.1587], ["Ga", 0.5, 0.3333, 0.1587], ["Ga", 0.6667, 0.6667, 0.1587], ["Ga", 0.8333, 1.0, 0.1587], ["Ga", 0.6667, 0.1667, 0.1587], ["Ga", 0.8333, 0.5, 0.1587], ["Ga", 0.0, 0.8333, 0.1587], ["Ga", 1.0, 0.3333, 0.1587], ["N", 0.0, 0.5, 0.1717], ["N", 0.1667, 0.8333, 0.1717], ["N", 0.0, 0.0, 0.1717], ["N", 0.1667, 0.3333, 0.1717], ["N", 0.3333, 0.6667, 0.1717], ["N", 0.3333, 0.1667, 0.1717], ["N", 0.5, 0.5, 0.1717], ["N", 0.6667, 0.8333, 0.1717], ["N", 0.5, 0.0, 0.1717], ["N", 0.6667, 0.3333, 0.1717], ["N", 0.8333, 0.6667, 0.1717], ["N", 0.8333, 0.1667, 0.1717], ["Ga", 0.0, 0.5, 0.2115], ["Ga", 0.1667, 0.8333, 0.2115], ["Ga", 0.0, 0.0, 0.2115], ["Ga", 0.1667, 0.3333, 0.2115], ["Ga", 0.3333, 0.6667, 0.2115], ["Ga", 0.3333, 0.1667, 0.2115], ["Ga", 0.5, 0.5, 0.2115], ["Ga", 0.6667, 0.8333, 0.2115], ["Ga", 0.5, 0.0, 0.2115], ["Ga", 0.6667, 0.3333, 0.2115], ["Ga", 0.8333, 0.6667, 0.2115], ["Ga", 0.8333, 0.1667, 0.2115], ["N", 0.1667, 0.6667, 0.2246], ["N", 0.3333, 1.0, 0.2246], ["N", 0.1667, 0.1667, 0.2246], ["N", 0.3333, 0.5, 0.2246], ["N", 0.5, 0.8333, 0.2246], ["N", 0.5, 0.3333, 0.2246], ["N", 0.6667, 0.6667, 0.2246], ["N", 0.8333, 1.0, 0.2246], ["N", 0.6667, 0.1667, 0.2246], ["N", 0.8333, 0.5, 0.2246], ["N", 0.0, 0.8333, 0.2246], ["N", 1.0, 0.3333, 0.2246], ["H", 0.3333, 1.0, 0.2453], ["H", 0.1667, 0.1667, 0.2453], ["H", 0.3333, 0.5, 0.2453], ["H", 0.5, 0.8333, 0.2453], ["H", 0.6667, 0.6667, 0.2453], ["H", 0.6667, 0.1667, 0.2453], ["H", 0.8333, 0.5, 0.2453], ["H", 0.0, 0.8333, 0.2453], ["H", 1.0, 0.3333, 0.2453], ["Al", 0.5, 0.6677, 0.6208], ["Ba", 0.8335, 0.3578, 0.6432], ["Ba", 0.282, 0.3328, 0.7542], ["O", 0.1092, 0.0437, 0.7689], ["Al", 0.6765, 0.6533, 0.9518], ["O", 0.5255, 0.4232, 0.7138], ["Ba", 0.6699, 0.7219, 0.6824], ["Al", 0.5952, 0.496, 0.8941], ["Al", 0.0358, 0.3874, 0.7055], ["Ba", 0.0615, 0.9163, 0.8246], ["O", 0.0247, 0.0156, 0.964], ["O", 0.4264, 0.7182, 0.7716], ["O", 0.78, 0.1579, 0.6091], ["O", 0.0355, 0.5463, 0.7125], ["O", 0.1507, 0.6429, 0.8659], ["O", 0.931, 0.144, 0.829], ["Ba", 0.4669, 0.0537, 0.6261], ["O", 0.5296, 0.2361, 0.8492], ["O", 0.4104, 0.916, 0.8847], ["O", 0.1674, 0.8334, 0.9622], ["O", 0.6844, 0.9365, 0.8867], ["O", 0.0178, 0.9974, 0.6079], ["O", 0.4953, 0.5114, 0.6078], ["O", 0.3295, 0.1626, 0.607], ["Ba", 0.1899, 0.5906, 0.8138], ["O", 0.8305, 0.3193, 0.8479], ["Al", 0.5891, 0.0155, 0.875], ["O", 0.7436, 0.1861, 0.7919], ["Ba", 0.9092, 0.1151, 0.7717], ["O", 0.8918, 0.2387, 0.7223], ["O", 0.4137, 0.1443, 0.7707], ["O", 0.5921, 0.4463, 0.6564], ["O", 0.3176, 0.2043, 0.9623], ["Ba", 0.988, 0.7793, 0.6335], ["Al", 0.8909, 0.5681, 0.7072], ["O", 0.1871, 0.3816, 0.8535], ["Al", 0.0313, 0.3687, 0.95], ["O", 0.4939, 0.4956, 0.8667], ["Ba", 0.8848, 0.0726, 0.6432], ["O", 0.1788, 0.7078, 0.9158], ["Ba", 0.7957, 0.4159, 0.9297], ["Al", 0.6882, 0.3087, 0.8662], ["O", 0.2055, 0.1674, 0.8293], ["Al", 0.6275, 0.545, 0.739], ["O", 0.3627, 0.6783, 0.6061], ["O", 0.4094, 0.6562, 0.8378], ["O", 0.1573, 0.116, 0.6548], ["Al", 0.7709, 0.0832, 0.7051], ["O", 0.8229, 0.645, 0.9623], ["O", 0.5483, 0.5249, 0.7715], ["Al", 0.3524, 0.5271, 0.8632], ["Al", 0.4787, 0.3492, 0.9515], ["Al", 0.7867, 0.1798, 0.8261], ["O", 0.2074, 0.896, 0.7379], ["Al", 0.6183, 0.4683, 0.6212], ["O", 0.0392, 0.3621, 0.67], ["Al", 0.2419, 0.9951, 0.7679], ["O", 0.4524, 0.641, 0.655], ["O", 0.6275, 0.3248, 0.6081], ["O", 0.6823, 0.8047, 0.9627], ["O", 0.3152, 0.6682, 0.9629], ["O", 0.1418, 0.3465, 0.7946], ["Al", 0.5794, 0.7089, 0.769], ["O", 0.6913, 0.0896, 0.6728], ["Al", 0.1754, 0.146, 0.6198], ["Al", 0.1483, 0.1712, 0.9493], ["O", 0.6614, 0.1807, 0.8923], ["O", 0.3203, 0.5668, 0.896], ["Ba", 0.6604, 0.7925, 0.8421], ["O", 0.7291, 0.4675, 0.8825], ["Ba", 0.4845, 0.9563, 0.7964], ["O", 0.2029, 0.4247, 0.7171], ["O", 0.7254, 0.8363, 0.7873], ["O", 0.635, 0.7074, 0.7339], ["Ba", 0.4235, 0.058, 0.9316], ["O", 0.5226, 0.9792, 0.9622], ["O", 0.5168, 0.5109, 0.9647], ["O", 0.8384, 0.9725, 0.701], ["O", 0.5999, 0.3033, 0.9639], ["O", 0.8668, 0.2367, 0.9605], ["O", 0.1162, 0.1377, 0.915], ["Ba", 0.5086, 0.7811, 0.9246], ["Ba", 0.6729, 0.2669, 0.7475], ["Ba", 0.3032, 0.1899, 0.8776], ["O", 0.0115, 0.5392, 0.6113], ["Ba", 0.9824, 0.853, 0.9234], ["O", 0.153, 0.3243, 0.9627], ["Al", 0.5888, 0.3608, 0.6868], ["O", 0.4937, 0.3505, 0.9165], ["O", 0.6359, 0.0283, 0.8399], ["Al", 0.1781, 0.6887, 0.9517], ["Ba", 0.9252, 0.1771, 0.8864], ["O", 0.7975, 0.5693, 0.7378], ["O", 0.1461, 0.906, 0.8783], ["O", 0.6032, 0.0298, 0.7218], ["O", 0.0335, 0.5228, 0.9632], ["Al", 0.159, 0.5561, 0.8959], ["Al", 0.1172, 0.2619, 0.8259], ["Ba", 0.2086, 0.9838, 0.6914], ["Ba", 0.2171, 0.6499, 0.6456], ["O", 0.9347, 0.7229, 0.6888], ["Al", 0.2273, 0.8076, 0.8822], ["O", 0.1578, 0.2922, 0.611], ["Ba", 0.2862, 0.3787, 0.6689], ["O", 0.7613, 0.4081, 0.6935], ["O", 0.4899, 0.1768, 0.686], ["O", 0.2178, 0.8537, 0.611], ["O", 0.7764, 0.6144, 0.6094], ["O", 0.3765, 0.896, 0.678], ["O", 0.6728, 0.6437, 0.9161], ["Al", 0.5306, 0.0407, 0.6899], ["O", 0.0348, 0.4099, 0.9149], ["Ba", 0.9237, 0.847, 0.7382], ["Ba", 0.4649, 0.3268, 0.8121], ["Ba", 0.3019, 0.7223, 0.7272], ["O", 0.6581, 0.8174, 0.6115], ["O", 0.2204, 0.8815, 0.7964]]}, "structure_after_r2scan": {"lattice_angstrom": [[9.567, 5.524, 0.0], [-9.567, 5.524, 0.0], [0.0, 0.0, 49.109]], "sites_fractional": [["Ga", 0.0015, 0.505, 0.5748], ["Ga", 0.1746, 0.8324, 0.5743], ["Ga", 0.9998, 0.9944, 0.5702], ["Ga", 0.1616, 0.3268, 0.574], ["Ga", 0.3304, 0.663, 0.57], ["Ga", 0.3336, 0.1692, 0.57], ["Ga", 0.4943, 0.4982, 0.5695], ["Ga", 0.6692, 0.8327, 0.5731], ["Ga", 0.5011, 0.9974, 0.5609], ["Ga", 0.6637, 0.3318, 0.5711], ["Ga", 0.8232, 0.6555, 0.5721], ["Ga", 0.8292, 0.1661, 0.5735], ["N", 0.1674, 0.6671, 0.5584], ["N", 0.3336, 0.0003, 0.5576], ["N", 0.1644, 0.1637, 0.5575], ["N", 0.326, 0.4932, 0.5581], ["N", 0.5026, 0.8305, 0.5574], ["N", 0.4992, 0.3345, 0.5573], ["N", 0.664, 0.666, 0.5579], ["N", 0.8326, 0.9993, 0.5593], ["N", 0.6661, 0.1681, 0.5571], ["N", 0.8321, 0.4955, 0.5586], ["N", 0.9987, 0.8233, 0.5601], ["N", 0.9979, 0.3339, 0.5605], ["Ga", 0.1656, 0.6663, 0.5191], ["Ga", 0.3299, 0.9996, 0.5175], ["Ga", 0.166, 0.1673, 0.5185], ["Ga", 0.3313, 0.4977, 0.5186], ["Ga", 0.5007, 0.8298, 0.5174], ["Ga", 0.5002, 0.3338, 0.5181], ["Ga", 0.6671, 0.667, 0.5186], ["Ga", 0.8331, 0.0002, 0.5193], ["Ga", 0.6701, 0.1703, 0.5174], ["Ga", 0.8344, 0.5001, 0.5191], ["Ga", 0.9996, 0.831, 0.5196], ["Ga", 0.0006, 0.3345, 0.5202], ["N", 0.0, 0.5, 0.5054], ["N", 0.1667, 0.8333, 0.5054], ["N", 0.0, 0.0, 0.5054], ["N", 0.1667, 0.3333, 0.5054], ["N", 0.3333, 0.6667, 0.5054], ["N", 0.3333, 0.1667, 0.5054], ["N", 0.5, 0.5, 0.5054], ["N", 0.6667, 0.8333, 0.5054], ["N", 0.5, 0.0, 0.5054], ["N", 0.6667, 0.3333, 0.5054], ["N", 0.8333, 0.6667, 0.5054], ["N", 0.8333, 0.1667, 0.5054], ["Ga", 0.0, 0.5, 0.4656], ["Ga", 0.1667, 0.8333, 0.4656], ["Ga", 0.0, 0.0, 0.4656], ["Ga", 0.1667, 0.3333, 0.4656], ["Ga", 0.3333, 0.6667, 0.4656], ["Ga", 0.3333, 0.1667, 0.4656], ["Ga", 0.5, 0.5, 0.4656], ["Ga", 0.6667, 0.8333, 0.4656], ["Ga", 0.5, 0.0, 0.4656], ["Ga", 0.6667, 0.3333, 0.4656], ["Ga", 0.8333, 0.6667, 0.4656], ["Ga", 0.8333, 0.1667, 0.4656], ["N", 0.1667, 0.6667, 0.4525], ["N", 0.3333, 1.0, 0.4525], ["N", 0.1667, 0.1667, 0.4525], ["N", 0.3333, 0.5, 0.4525], ["N", 0.5, 0.8333, 0.4525], ["N", 0.5, 0.3333, 0.4525], ["N", 0.6667, 0.6667, 0.4525], ["N", 0.8333, 1.0, 0.4525], ["N", 0.6667, 0.1667, 0.4525], ["N", 0.8333, 0.5, 0.4525], ["N", 0.0, 0.8333, 0.4525], ["N", 1.0, 0.3333, 0.4525], ["Ga", 0.1667, 0.6667, 0.4127], ["Ga", 0.3333, 1.0, 0.4127], ["Ga", 0.1667, 0.1667, 0.4127], ["Ga", 0.3333, 0.5, 0.4127], ["Ga", 0.5, 0.8333, 0.4127], ["Ga", 0.5, 0.3333, 0.4127], ["Ga", 0.6667, 0.6667, 0.4127], ["Ga", 0.8333, 1.0, 0.4127], ["Ga", 0.6667, 0.1667, 0.4127], ["Ga", 0.8333, 0.5, 0.4127], ["Ga", 0.0, 0.8333, 0.4127], ["Ga", 1.0, 0.3333, 0.4127], ["N", 0.0, 0.5, 0.3996], ["N", 0.1667, 0.8333, 0.3996], ["N", 0.0, 0.0, 0.3996], ["N", 0.1667, 0.3333, 0.3996], ["N", 0.3333, 0.6667, 0.3996], ["N", 0.3333, 0.1667, 0.3996], ["N", 0.5, 0.5, 0.3996], ["N", 0.6667, 0.8333, 0.3996], ["N", 0.5, 0.0, 0.3996], ["N", 0.6667, 0.3333, 0.3996], ["N", 0.8333, 0.6667, 0.3996], ["N", 0.8333, 0.1667, 0.3996], ["Ga", 0.0, 0.5, 0.3598], ["Ga", 0.1667, 0.8333, 0.3598], ["Ga", 0.0, 0.0, 0.3598], ["Ga", 0.1667, 0.3333, 0.3598], ["Ga", 0.3333, 0.6667, 0.3598], ["Ga", 0.3333, 0.1667, 0.3598], ["Ga", 0.5, 0.5, 0.3598], ["Ga", 0.6667, 0.8333, 0.3598], ["Ga", 0.5, 0.0, 0.3598], ["Ga", 0.6667, 0.3333, 0.3598], ["Ga", 0.8333, 0.6667, 0.3598], ["Ga", 0.8333, 0.1667, 0.3598], ["N", 0.1667, 0.6667, 0.3468], ["N", 0.3333, 1.0, 0.3468], ["N", 0.1667, 0.1667, 0.3468], ["N", 0.3333, 0.5, 0.3468], ["N", 0.5, 0.8333, 0.3468], ["N", 0.5, 0.3333, 0.3468], ["N", 0.6667, 0.6667, 0.3468], ["N", 0.8333, 1.0, 0.3468], ["N", 0.6667, 0.1667, 0.3468], ["N", 0.8333, 0.5, 0.3468], ["N", 0.0, 0.8333, 0.3468], ["N", 1.0, 0.3333, 0.3468], ["H", 0.3333, 1.0, 0.326], ["H", 0.1667, 0.1667, 0.326], ["H", 0.3333, 0.5, 0.326], ["H", 0.5, 0.8333, 0.326], ["H", 0.6667, 0.6667, 0.326], ["H", 0.6667, 0.1667, 0.326], ["H", 0.8333, 0.5, 0.326], ["H", 0.0, 0.8333, 0.326], ["H", 1.0, 0.3333, 0.326], ["Ga", 0.0043, 0.5051, 0.0019], ["Ga", 0.1683, 0.8397, 0.9998], ["Ga", 0.9984, 0.0002, 0.0005], ["Ga", 0.1687, 0.3355, 0.0019], ["Ga", 0.3365, 0.6708, 0.9999], ["Ga", 0.3315, 0.1697, 0.0014], ["Ga", 0.5032, 0.506, 0.0031], ["Ga", 0.6703, 0.8352, 0.9989], ["Ga", 0.5061, 0.9976, 0.9977], ["Ga", 0.6596, 0.3281, 0.0002], ["Ga", 0.8369, 0.6654, 0.0002], ["Ga", 0.8361, 0.1751, 0.9967], ["N", 0.1695, 0.6729, 0.0137], ["N", 0.3383, 0.005, 0.0118], ["N", 0.1663, 0.1683, 0.0141], ["N", 0.3342, 0.5027, 0.0133], ["N", 0.5039, 0.8324, 0.0131], ["N", 0.4976, 0.3352, 0.0141], ["N", 0.6724, 0.6697, 0.014], ["N", 0.8337, 0.0067, 0.0116], ["N", 0.6689, 0.1671, 0.0123], ["N", 0.8317, 0.4957, 0.0125], ["N", 0.0001, 0.8339, 0.0132], ["N", 0.0029, 0.3372, 0.0133], ["Ga", 0.1675, 0.6679, 0.053], ["Ga", 0.3347, 0.0004, 0.0522], ["Ga", 0.1665, 0.1667, 0.0534], ["Ga", 0.3331, 0.5008, 0.0532], ["Ga", 0.5009, 0.8335, 0.0525], ["Ga", 0.4998, 0.3333, 0.0535], ["Ga", 0.6682, 0.6682, 0.0532], ["Ga", 0.8328, 0.0014, 0.0519], ["Ga", 0.6672, 0.1661, 0.052], ["Ga", 0.8327, 0.4993, 0.0527], ["Ga", 0.0001, 0.8333, 0.0528], ["Ga", 0.9993, 0.3329, 0.0529], ["N", 0.0, 0.5, 0.0659], ["N", 0.1667, 0.8333, 0.0659], ["N", 0.0, 0.0, 0.0659], ["N", 0.1667, 0.3333, 0.0659], ["N", 0.3333, 0.6667, 0.0659], ["N", 0.3333, 0.1667, 0.0659], ["N", 0.5, 0.5, 0.0659], ["N", 0.6667, 0.8333, 0.0659], ["N", 0.5, 0.0, 0.0659], ["N", 0.6667, 0.3333, 0.0659], ["N", 0.8333, 0.6667, 0.0659], ["N", 0.8333, 0.1667, 0.0659], ["Ga", 0.0, 0.5, 0.1058], ["Ga", 0.1667, 0.8333, 0.1058], ["Ga", 0.0, 0.0, 0.1058], ["Ga", 0.1667, 0.3333, 0.1058], ["Ga", 0.3333, 0.6667, 0.1058], ["Ga", 0.3333, 0.1667, 0.1058], ["Ga", 0.5, 0.5, 0.1058], ["Ga", 0.6667, 0.8333, 0.1058], ["Ga", 0.5, 0.0, 0.1058], ["Ga", 0.6667, 0.3333, 0.1058], ["Ga", 0.8333, 0.6667, 0.1058], ["Ga", 0.8333, 0.1667, 0.1058], ["N", 0.1667, 0.6667, 0.1188], ["N", 0.3333, 1.0, 0.1188], ["N", 0.1667, 0.1667, 0.1188], ["N", 0.3333, 0.5, 0.1188], ["N", 0.5, 0.8333, 0.1188], ["N", 0.5, 0.3333, 0.1188], ["N", 0.6667, 0.6667, 0.1188], ["N", 0.8333, 1.0, 0.1188], ["N", 0.6667, 0.1667, 0.1188], ["N", 0.8333, 0.5, 0.1188], ["N", 0.0, 0.8333, 0.1188], ["N", 1.0, 0.3333, 0.1188], ["Ga", 0.1667, 0.6667, 0.1587], ["Ga", 0.3333, 1.0, 0.1587], ["Ga", 0.1667, 0.1667, 0.1587], ["Ga", 0.3333, 0.5, 0.1587], ["Ga", 0.5, 0.8333, 0.1587], ["Ga", 0.5, 0.3333, 0.1587], ["Ga", 0.6667, 0.6667, 0.1587], ["Ga", 0.8333, 1.0, 0.1587], ["Ga", 0.6667, 0.1667, 0.1587], ["Ga", 0.8333, 0.5, 0.1587], ["Ga", 0.0, 0.8333, 0.1587], ["Ga", 1.0, 0.3333, 0.1587], ["N", 0.0, 0.5, 0.1717], ["N", 0.1667, 0.8333, 0.1717], ["N", 0.0, 0.0, 0.1717], ["N", 0.1667, 0.3333, 0.1717], ["N", 0.3333, 0.6667, 0.1717], ["N", 0.3333, 0.1667, 0.1717], ["N", 0.5, 0.5, 0.1717], ["N", 0.6667, 0.8333, 0.1717], ["N", 0.5, 0.0, 0.1717], ["N", 0.6667, 0.3333, 0.1717], ["N", 0.8333, 0.6667, 0.1717], ["N", 0.8333, 0.1667, 0.1717], ["Ga", 0.0, 0.5, 0.2115], ["Ga", 0.1667, 0.8333, 0.2115], ["Ga", 0.0, 0.0, 0.2115], ["Ga", 0.1667, 0.3333, 0.2115], ["Ga", 0.3333, 0.6667, 0.2115], ["Ga", 0.3333, 0.1667, 0.2115], ["Ga", 0.5, 0.5, 0.2115], ["Ga", 0.6667, 0.8333, 0.2115], ["Ga", 0.5, 0.0, 0.2115], ["Ga", 0.6667, 0.3333, 0.2115], ["Ga", 0.8333, 0.6667, 0.2115], ["Ga", 0.8333, 0.1667, 0.2115], ["N", 0.1667, 0.6667, 0.2246], ["N", 0.3333, 1.0, 0.2246], ["N", 0.1667, 0.1667, 0.2246], ["N", 0.3333, 0.5, 0.2246], ["N", 0.5, 0.8333, 0.2246], ["N", 0.5, 0.3333, 0.2246], ["N", 0.6667, 0.6667, 0.2246], ["N", 0.8333, 1.0, 0.2246], ["N", 0.6667, 0.1667, 0.2246], ["N", 0.8333, 0.5, 0.2246], ["N", 0.0, 0.8333, 0.2246], ["N", 1.0, 0.3333, 0.2246], ["H", 0.3333, 1.0, 0.2453], ["H", 0.1667, 0.1667, 0.2453], ["H", 0.3333, 0.5, 0.2453], ["H", 0.5, 0.8333, 0.2453], ["H", 0.6667, 0.6667, 0.2453], ["H", 0.6667, 0.1667, 0.2453], ["H", 0.8333, 0.5, 0.2453], ["H", 0.0, 0.8333, 0.2453], ["H", 1.0, 0.3333, 0.2453], ["Al", 0.5, 0.663, 0.6209], ["Ba", 0.8443, 0.3504, 0.6431], ["Ba", 0.287, 0.3269, 0.7543], ["O", 0.1164, 0.0395, 0.7679], ["Al", 0.6794, 0.6528, 0.9516], ["O", 0.5327, 0.4188, 0.7137], ["Ba", 0.6702, 0.7089, 0.6833], ["Al", 0.5999, 0.4946, 0.8939], ["Al", 0.0441, 0.3894, 0.7068], ["Ba", 0.0719, 0.9056, 0.8244], ["O", 0.0281, 0.0158, 0.9642], ["O", 0.4204, 0.7035, 0.7713], ["O", 0.7787, 0.1496, 0.6089], ["O", 0.0369, 0.5394, 0.7176], ["O", 0.1551, 0.6404, 0.8657], ["O", 0.9345, 0.1417, 0.8292], ["Ba", 0.4671, 0.0592, 0.6268], ["O", 0.5286, 0.2316, 0.8501], ["O", 0.4148, 0.9121, 0.8848], ["O", 0.1675, 0.8299, 0.9621], ["O", 0.6883, 0.9336, 0.886], ["O", 0.0179, 0.9923, 0.6073], ["O", 0.4987, 0.5087, 0.608], ["O", 0.3274, 0.1634, 0.6071], ["Ba", 0.1998, 0.5877, 0.8119], ["O", 0.8305, 0.3158, 0.8475], ["Al", 0.592, 0.0117, 0.8744], ["O", 0.7501, 0.1836, 0.7914], ["Ba", 0.9146, 0.1097, 0.7718], ["O", 0.9001, 0.2334, 0.7214], ["O", 0.4223, 0.1423, 0.7699], ["O", 0.5991, 0.4479, 0.6564], ["O", 0.3209, 0.2038, 0.9623], ["Ba", 0.9927, 0.7746, 0.6341], ["Al", 0.8985, 0.5642, 0.7082], ["O", 0.1963, 0.377, 0.8527], ["Al", 0.0332, 0.3666, 0.9499], ["O", 0.4999, 0.4948, 0.8665], ["Ba", 0.8568, 0.0309, 0.6407], ["O", 0.1848, 0.7056, 0.9157], ["Ba", 0.7989, 0.4138, 0.9293], ["Al", 0.6895, 0.3047, 0.8661], ["O", 0.2061, 0.158, 0.8286], ["Al", 0.6305, 0.5399, 0.7394], ["O", 0.3613, 0.6702, 0.6061], ["O", 0.4158, 0.6558, 0.8376], ["O", 0.1526, 0.1108, 0.6547], ["Al", 0.7777, 0.0784, 0.7046], ["O", 0.8253, 0.6448, 0.9625], ["O", 0.5521, 0.5198, 0.7719], ["Al", 0.3587, 0.526, 0.8627], ["Al", 0.4821, 0.3485, 0.9514], ["Al", 0.7907, 0.1774, 0.8258], ["O", 0.2168, 0.8958, 0.7368], ["Al", 0.6247, 0.469, 0.6213], ["O", 0.0577, 0.3924, 0.6708], ["Al", 0.2505, 0.9927, 0.7671], ["O", 0.4577, 0.6407, 0.6552], ["O", 0.6333, 0.3255, 0.6082], ["O", 0.6839, 0.8036, 0.9627], ["O", 0.3189, 0.6678, 0.963], ["O", 0.1449, 0.3394, 0.7942], ["Al", 0.5772, 0.7011, 0.7691], ["O", 0.6992, 0.0877, 0.6724], ["Al", 0.171, 0.1429, 0.6198], ["Al", 0.1516, 0.1704, 0.9492], ["O", 0.6656, 0.1769, 0.8922], ["O", 0.324, 0.5628, 0.8956], ["Ba", 0.6674, 0.7927, 0.8413], ["O", 0.7327, 0.4642, 0.8824], ["Ba", 0.4952, 0.9506, 0.7946], ["O", 0.21, 0.4196, 0.7173], ["O", 0.7177, 0.8347, 0.7873], ["O", 0.6352, 0.7009, 0.7342], ["Ba", 0.4295, 0.0607, 0.93], ["O", 0.5206, 0.9788, 0.9618], ["O", 0.5198, 0.51, 0.9646], ["O", 0.8397, 0.963, 0.7003], ["O", 0.6045, 0.3052, 0.9639], ["O", 0.8687, 0.2353, 0.9605], ["O", 0.1187, 0.1353, 0.9151], ["Ba", 0.512, 0.7795, 0.9241], ["Ba", 0.6824, 0.2659, 0.7472], ["Ba", 0.303, 0.1918, 0.8771], ["O", 0.0124, 0.5413, 0.6111], ["Ba", 0.9893, 0.8519, 0.924], ["O", 0.1545, 0.3225, 0.9628], ["Al", 0.5974, 0.3598, 0.6864], ["O", 0.4982, 0.3492, 0.9164], ["O", 0.6389, 0.0264, 0.8394], ["Al", 0.1817, 0.6873, 0.9516], ["Ba", 0.926, 0.1733, 0.8862], ["O", 0.8011, 0.567, 0.738], ["O", 0.151, 0.9041, 0.8785], ["O", 0.6106, 0.0284, 0.7213], ["O", 0.037, 0.5213, 0.9632], ["Al", 0.1635, 0.5537, 0.8957], ["Al", 0.1209, 0.2557, 0.8256], ["Ba", 0.2175, 0.9862, 0.691], ["Ba", 0.2217, 0.6527, 0.6462], ["O", 0.9488, 0.7193, 0.6892], ["Al", 0.2315, 0.8049, 0.882], ["O", 0.1544, 0.2891, 0.6107], ["Ba", 0.2838, 0.3748, 0.6684], ["O", 0.7701, 0.4075, 0.6931], ["O", 0.4988, 0.1759, 0.6842], ["O", 0.2212, 0.854, 0.6107], ["O", 0.7801, 0.6174, 0.6093], ["O", 0.3834, 0.8954, 0.6774], ["O", 0.6772, 0.6417, 0.9161], ["Al", 0.5383, 0.0389, 0.6895], ["O", 0.0384, 0.4074, 0.9148], ["Ba", 0.9301, 0.8444, 0.7371], ["Ba", 0.4674, 0.317, 0.8116], ["Ba", 0.3049, 0.7188, 0.727], ["O", 0.6561, 0.8133, 0.6107], ["O", 0.2309, 0.8781, 0.7952]]}, "definitions": "The barrier for holes is the channel's valence edge less the insulator's, and that for electrons is the insulator's conduction edge less the channel's. By our own rule, the glass's valence edge passes over one filled level for every 20 anions, which in oxides usually puts it 0.2 to 0.7 eV under the highest, and with nitrogen can put it further. Its conduction edge passes over up to as many empty levels that are spread over fewer than ten atoms.", "run_times": ["r²SCAN and HSE06 on the channel's crystal (4 atoms): 11 s on 16 vCPUs (Intel Xeon).", "melt, quench and vibrations of the glass with PET-MAD, 6 runs (108 atoms): 2,791 to 3,076 s each on 4 vCPUs (AMD EPYC).", "r²SCAN relaxation of the glass in the DFT code, 6 runs (108 atoms): 156 to 1,293 s each on 16 vCPUs (AMD EPYC, Intel Xeon).", "levels of the glass in the DFT code, once with HSE06 and twice with dielectric-dependent PBE0, 6 runs (108 atoms): 213 to 535 s each on 16 vCPUs (AMD EPYC, Intel Xeon).", "melt and quench of the insulator on the channel with PET-MAD, 10 runs (285 atoms): 631 to 1,203 s each on 16 vCPUs (AMD EPYC, Intel Xeon).", "r²SCAN relaxation of the stack in the DFT code, 10 runs (375 atoms): 346 to 986 s each on 16 vCPUs (AMD EPYC, Intel Xeon)."]}